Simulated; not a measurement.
{"subject": "Diffusion of one Al adatom on TiN(111), with a full layer of F in the places of the next N", "series": ["Adatoms on TiN(111), with a full layer of F in the places of the next N, in which the adatom changes"], "substrate": "The cell has Ti₄₈F₁₂N₃₆O₁₂ and one adatom, in 10.35 × 10.35 Å at 120°, and is 24.9 Å high. The slab was cut from the bulk crystal, with 7 atomic layers, of which 4 are Ti. The lowest 3 are held at the bulk's places. A held layer of O covers its back. Its lattice constants are r²SCAN+rVV10's. The full, ordered layer is an idealised ending. The clean slab was relaxed in each semilocal method, also from one random shake, which found nothing lower by over 0.02 eV.", "method": {"r²SCAN+rVV10": "Plane-wave PAW in the DFT code, with a cutoff of 570 eV (the middle of a smooth one), 3 × 3 k-points centred on Γ, Gaussian smearing of 0.15 eV extrapolated to zero, and a dipole correction. Sites and saddles were run without spin, unless a test of each found a lower magnetic state. Each site and saddle is converged to 0.03 eV/Å on DFT's own forces, and each saddle's DFT curvature along its path is negative or nearly zero, unless a doubt says otherwise. Forces had an SCF tolerance of 1e-6 eV an atom, which is looser than the default. Each energy had the default, and the program's search for lower electronic states.", "rev-vdW-DF2": "Converged in the same way in the same cell, with a cutoff of 510 eV. Its points began at r²SCAN+rVV10's, and it had no search of its own for other sites or paths.", "RPBE": "Converged in the same way in the same cell, with a cutoff of 510 eV. r²SCAN+rVV10's points didn't give its barriers, so it had a search of its own, from those paths.", "search": "The learned potential PET-MAD-S v1.6.0, corrected to this case's 24 r²SCAN+rVV10 points, proposed the structures. From 6 unlike places it found 1 site and traced 3 paths between sites. Exchange with the surface's atoms isn't covered. Every energy here is DFT's, but which sites a saddle joins, and the stability of each point in other directions, rest on that corrected potential. Two uncorrected potentials also relaxed starts on and between the surface's caps. DFT tried 2 proposals of theirs, which gave no site under the lowest until then.", "left_out": "The energies have no zero-point or thermal part, and no spin–orbit coupling. The cell is neutral, and the surface has no defects but those named."}, "known_errors": ["Against 87 measured barriers on flat faces, mostly of metals, r²SCAN+rVV10's median error is 26% (0.08 eV), more often too high than too low, which misses our mark of 20%. Between cases that share an adatom or a substrate and differ by over 0.1 eV, it has the right order in 169 of 186 pairs, with a mean error of 47% of the mean difference. The measurements have errors too, and those of different laboratories sometimes differ severalfold. Only 9 of them aren't on metals (Ge(001), Si(001), TiO2(110), graphene), and there the median error is 31% (0.09 eV), or 26% in PBEsol.", "Against 26 measured adsorption energies of metal atoms, nearly all on metals, r²SCAN+rVV10's median error is 26% (0.53 eV; always guessing the measured median gives 15%), and it binds too strongly in 21. That misses our mark of 10%.", "A harder search from other starts, begun on another potential, was made for 19 random cases of this sort (4 slower ones, on the less symmetric faces above all, had not ended, and may do worse). It changed 1 of 18 barriers by over 0.03 eV (+0.12 eV), and 3 more had a value in only one of the searches. Rearranged structures are only met by chance, and it met one over 0.1 eV below the usual search's lowest in 4 of those cases. In one its lowest site was 0.1 eV (3%) lower.", "Thicker or wider slabs of this sort weren't tried with an adatom."], "meanings": "An adsorption energy is from the clean slab and the free atom, and is negative where the atom binds. A barrier for hopping is the highest saddle on the lowest route that was found from the adatom's lowest site to a copy of it, less that site's energy. A structure counts as rearranged, and not as a site, if an atom of the slab has left its place, or if the adatom lies over 2 Å below where it would touch the slab from above (by covalent radii). The capping F isn't counted in that height, so a site may lie between the caps or under them. At a site no such F has come off the slab.", "doubts": ["Some of these results are doubtful; see the notes after them."], "energies_eV": {"barrier for hopping, in the easiest direction": {"r²SCAN+rVV10": 0.094, "rev-vdW-DF2": 0.053}, "adsorption energy": {"r²SCAN+rVV10": -1.073, "rev-vdW-DF2": -1.3, "RPBE": -1.02}, "adsorption energy in the rearranged structure": {"r²SCAN+rVV10": -1.429}}, "not_found": ["RPBE has no barrier for hopping in the easiest direction, as it didn't converge on a saddle at the top of the path."], "agreement_between_methods": ["The barrier for hopping spans 0.041 eV among these 2 methods, or 56% of their mean size.", "The adsorption energy spans 0.280 eV among these 3 methods, or 25% of their mean size.", "They agree on the sign of each energy that more than one of them gives."], "rates_per_second": {"about": "At 25, 100, 250 and 400 °C, for crossing one copy of that saddle from the site that its barrier counts from, by transition-state theory with no tunnelling or recrossing. Every method takes r²SCAN+rVV10's prefactors, which treat the adatom alone, on a held slab, as a quantum harmonic oscillator. The prefactors haven't been checked against measurements, and an error of 0.1 eV in a barrier changes a rate 49-fold at 25 °C and 5.6-fold at 400 °C.", "hopping, in the easiest direction": {"prefactor": "3.4e12, 3.3e12, 3.3e12, 3.3e12 (from vibrations of 1.9, 4.8 and 9.4 THz at the site, and 3.0 and 8.8 THz across the saddle)", "note": "The barrier is under 3 kT from 25 °C in rev-vdW-DF2, and from 100 °C in r²SCAN+rVV10. The motion is then no longer by separate hops, and the rate is only a scale.", "r²SCAN+rVV10": "8.7e10, 1.8e11, 4.1e11, 6.5e11", "rev-vdW-DF2": "4.3e11, 6.4e11, 1.0e12, 1.3e12", "fastest_over_slowest": "4.9, 3.6, 2.5, 2"}}, "routes_in_r²SCAN+rVV10": {"barrier for hopping, in the easiest direction": "Routes of this height span the whole plane. On the corrected potential one of them has 4 moves, of 0.7, 0.6, 1.6 and 0.6 Å, and advances by (0.0, -3.0) Å."}, "sites_and_saddles_in_r²SCAN+rVV10": {"lowest site": {"nearest_neighbours_A": "1 F at 1.86, 1 F at 2.03, 1 F at 2.99, 1 Ti at 3.34", "height_over_the_clean_slab's_outermost_atom_A": 1.86, "most_displaced_atom_of_the_slab": "F, by 0.79 Å", "adatom's_Bader_charge_e": 1.02, "adatom's_Hirshfeld_moment_muB": 0.0, "change_in_the_work_function_eV": -0.42, "atoms_around_the_adatom_A": "Al 0.00 0.00 0.00; F -1.20 -0.55 -1.31; F 0.84 0.79 -1.67; F 0.86 -2.16 -1.88; Ti -0.97 0.77 -3.10; F -1.73 2.28 -1.80; Ti 1.75 -0.66 -3.13; Ti -0.98 -2.10 -3.05; F 3.43 -0.68 -1.82"}, "saddle of the hop": {"energy_over_the_lowest_site_eV": 0.094, "nearest_neighbours_A": "1 F at 1.89, 1 F at 2.41, 1 F at 2.42, 1 Ti at 3.15", "height_over_the_clean_slab's_outermost_atom_A": 1.84, "most_displaced_atom_of_the_slab": "F, by 0.50 Å", "adatom's_Bader_charge_e": 1.0, "adatom's_Hirshfeld_moment_muB": 0.0, "change_in_the_work_function_eV": -0.63, "adatom's_rough_share_of_the_motion_along_the_path": 0.8, "atoms_around_the_adatom_A": "Al 0.00 0.00 0.00; F 1.23 0.00 -1.43; F -1.00 1.39 -1.70; F -1.00 -1.39 -1.70; Ti -0.19 0.00 -3.15; F 1.51 2.96 -1.88; F 1.51 -2.97 -1.88; F -3.64 0.00 -1.89; Ti 2.41 1.43 -3.07; Ti 2.41 -1.43 -3.07"}, "rearranged structure": {"energy_over_the_lowest_site_eV": -0.356, "nearest_neighbours_A": "1 F at 1.72, 2 Ti at 2.99, 1 Ti at 3.02", "height_over_the_clean_slab's_outermost_atom_A": 1.33, "most_displaced_atom_of_the_slab": "F, by 1.83 Å, with its neighbours 1 Al at 1.72, 1 Ti at 2.18 Å", "adatom's_Bader_charge_e": 0.69, "adatom's_Hirshfeld_moment_muB": -0.01, "cell's_moment_muB": 0.34, "change_in_the_work_function_eV": 0.01, "atoms_around_the_adatom_A": "Al 0.00 0.00 0.00; F 0.86 -1.48 -0.18; Ti 1.00 1.20 -2.55; Ti -1.53 -0.27 -2.55; Ti 0.95 -1.65 -2.35; F 0.15 2.80 -1.36; F -2.49 1.27 -1.36; F -2.48 -1.77 -1.31; F 2.77 1.27 -1.31; F 0.09 -3.42 -1.38; F 2.92 -1.79 -1.38; N -0.72 1.24 -3.65; N -0.69 -1.76 -3.65; N 1.87 -0.28 -3.65; Ti -1.60 2.78 -2.59"}}, "in_the_other_searches": {"RPBE": {"lowest site": {"nearest_neighbours_A": "1 F at 2.00, 1 F at 2.03, 1 F at 3.10, 1 F at 3.28, 1 Ti at 3.40", "size_of_the_adatom's_moment_muB": 0.0}}}, "clean_surface": {"work_function_eV": {"r²SCAN+rVV10": 4.28, "rev-vdW-DF2": 4.67, "RPBE": 4.54}, "top_layer's_d_band_centre_from_the_Fermi_level_eV": {"r²SCAN+rVV10": {"Ti": 0.63}}}, "free_atom": {"moment_muB": {"r²SCAN+rVV10": 1.0, "rev-vdW-DF2": 1.0, "RPBE": 1.0}}, "notes_on_the_results": {"doubts": ["The search met a structure in which the atom has gone beneath the surface, or displaced or reacted with its atoms, and which is 0.36 eV lower in r²SCAN+rVV10 and 0.02 eV lower in RPBE. So any barriers are those of a metastable adatom, and the barrier to that structure, which wasn't calculated, may be lower."]}, "run_times": ["r²SCAN+rVV10 relaxation of a clean slab (108 atoms): 615 s on 16 vCPUs (AMD EPYC).", "search for sites and paths on the learned potential PET-MAD-S v1.6.0 (109 atoms): 131 s on 8 vCPUs (Intel Xeon).", "r²SCAN+rVV10 single points that steer the search in the DFT code, 4 runs (109 atoms): 11 to 21 s each on one H100.", "search for sites and paths on the learned potential PET-MAD-S v1.6.0, corrected to the DFT points so far, 7 runs (109 atoms): 109 to 469 s each on 8 vCPUs (AMD EPYC, Intel Xeon).", "r²SCAN+rVV10 points that settle a minimum, and its search for lower states, in the DFT code, 4 runs (109 atoms): 65 to 88 s each on one H100.", "r²SCAN+rVV10 points that settle a saddle, and its search for lower states, in the DFT code, 3 runs (109 atoms): 68 to 160 s each on one H100.", "search for sites between the caps, on the learned potential PET-MAD-S v1.6.0 (109 atoms): 47 s on 16 vCPUs (Intel Xeon).", "search for sites between the caps, on the learned potential PET-OMAD-S v1.0.0 (109 atoms): 28 s on 16 vCPUs (Intel Xeon).", "r²SCAN+rVV10 single point of a clean slab, with the search for lower states, in the DFT code (108 atoms): 613 s on 16 vCPUs (AMD EPYC).", "r²SCAN+rVV10 states of a free atom in the DFT code (1 atoms): 332 s on 8 vCPUs (AMD EPYC).", "r²SCAN+rVV10 single points for the adatom's vibrations in the DFT code, 2 runs (109 atoms): 50 to 65 s each on one H100.", "rev-vdW-DF2 relaxation of a clean slab, 2 runs (108 atoms): 41 to 285 s each on 16 vCPUs (AMD EPYC).", "rev-vdW-DF2 single point of a clean slab, with the search for lower states, in the DFT code (108 atoms): 246 s on 16 vCPUs (AMD EPYC).", "rev-vdW-DF2 states of a free atom in the DFT code (1 atoms): 164 s on 8 vCPUs (AMD EPYC).", "rev-vdW-DF2 points that settle a minimum, and its search for lower states, in the DFT code (109 atoms): 53 s on one H100.", "rev-vdW-DF2 points that settle a saddle, and its search for lower states, in the DFT code, 3 runs (109 atoms): 42 to 57 s each on one H100.", "RPBE relaxation of a clean slab, 2 runs (108 atoms): 29 to 284 s each on 16 vCPUs (AMD EPYC).", "RPBE single point of a clean slab, with the search for lower states, in the DFT code (108 atoms): 239 s on 16 vCPUs (AMD EPYC).", "RPBE states of a free atom in the DFT code (1 atoms): 42 s on 8 vCPUs (AMD EPYC).", "RPBE points that settle a minimum, and its search for lower states, in the DFT code, 2 runs (109 atoms): 58 to 79 s each on one H100.", "RPBE points that settle a saddle, and its search for lower states, in the DFT code, 8 runs (109 atoms): 44 to 108 s each on one H100.", "RPBE single points that steer the search in the DFT code (109 atoms): 15 s on one H100."]}